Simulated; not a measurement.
{"material": "amorphous Ge₅₅Ti₄₅ oxide", "family": "optical oxide films and glasses", "design": {"base": "Ge", "second": "Ti", "second_percent": 45, "third": null, "third_percent": 0, "fourth": null, "fourth_percent": 0}, "nominal_atomic_percent": {"Ge": 18.33, "O": 66.67, "Ti": 15.0}, "method": "One cell of this glass, which learned potentials quenched from the melt and DFT then relaxed. One cell's values scatter about the glass's. Springs kept the hot anions from pairing. So fast a quench leaves more disorder than a real glass has, and the composition may really crystallise or unmix. VASP then calculated the cells in r²SCAN+rVV10 at one k-point, without spin. A cell counts as relaxed if no force is over 0.15 eV/Å. A learned potential proposes how the ions follow a strain or a field, and directions in which it slides are pinned. That can leave one cell's modulus a fifth too high. The moduli are Voigt's averages, an upper bound. Neighbours are counted within 1.32 times the cation's usual distance to its three nearest anions, and their means are over the cations. The mean bond length averages each kind of bond's median. The formation energy is from the elements' crystals and molecules, whose runs had their own cutoff and k-meshes, with no correction. The electrons' responses are plain r²SCAN's. The spectrum is of independent electrons on a finer mesh, with the empty bands raised by HSE06's shift. Tauc's line is fitted where α is 30,000 to 200,000 per cm, and no gap is given where it ends well below the cells' lowest transitions. The index is at 633 nm, from ε∞ in a finite field, with that spectrum's dispersion.", "check_against_measurements": {"summary": "Against measurements on dense films and bulk glasses of oxides and oxynitrides, this method's mean error, and its root-mean-square error in a change, were: density 1% low and 5% (45 cases); Young's modulus 18% low and 21% (29 cases); index 1% high and 3% (34 cases); dielectric constant κ 3% low and 37% (76 cases); Tauc gap 13% low and 23% (31 cases, and 1 with no value). Over amorphous materials of all sorts, they were 1% high and 2% for 50 bond lengths, and 1% high and 13% for 53 coordination numbers. No formation energy or thermal conductivity was compared.", "properties": {"density": {"bar": "met", "least_change_taken_as_resolved": "12%"}, "Young's modulus": {"bar": "missed, with an error in a change of 21% (23% among films), against a bar of 11% and 64% for predicting no change", "least_change_taken_as_resolved": "26%"}, "refractive index": {"bar": "missed, with an error in a change of 4.1% among films, against a bar of 3.5% and 19% for predicting no change", "least_change_taken_as_resolved": "7%"}, "dielectric constant κ": {"bar": "missed, with an error in a change of 37% (45% among films), against a bar of 15% and 90% for predicting no change", "least_change_taken_as_resolved": "57%"}, "Tauc gap": {"bar": "missed, with an error in a change of 23%, against a bar of 9% and 39% for predicting no change", "least_change_taken_as_resolved": "26%"}, "mean bond length": {"bar": "missed, with an error in a change of 2.7% among films, against a bar of 2% and 22% for predicting no change", "least_change_taken_as_resolved": "4%"}, "mean coordination number": {"bar": "missed, with an error in a change of 13% (15% among films), against a bar of 10% and 69% for predicting no change", "least_change_taken_as_resolved": "17%"}}}, "atoms_in_the_cell": {"Ge": 18, "O": 66, "Ti": 15}, "density_g_per_cm3": 3.86, "youngs_modulus_gpa": 75.209, "mean_coordination": 4.576, "mean_bond_length_angstrom": 1.823, "formation_energy_ev_per_atom": -2.42, "bulk_modulus_gpa": 55.728, "shear_modulus_gpa": 29.492, "failures": [], "structure_from_the_learned_potential": {"cubic_cell_side_angstrom": 11.02, "positions_angstrom": {"Ge": [[3.009, 6.147, 8.548], [9.661, 2.356, 6.524], [10.719, 6.189, 4.182], [9.992, 7.557, 7.011], [5.627, 10.589, 9.652], [0.026, 8.172, 9.956], [7.856, 0.069, 2.824], [10.293, 10.453, 6.107], [7.141, 3.693, 1.58], [6.656, 8.664, 4.493], [2.174, 8.746, 1.008], [2.17, 4.843, 2.603], [2.159, 0.684, 7.441], [4.981, 1.621, 2.49], [4.089, 2.446, 5.493], [1.017, 10.249, 3.379], [0.921, 2.237, 2.026], [6.757, 3.316, 7.154]], "O": [[1.51, 5.483, 9.18], [10.65, 3.801, 10.3], [3.036, 5.537, 6.922], [0.669, 10.901, 7.047], [9.549, 1.248, 10.057], [2.614, 1.894, 6.262], [6.359, 5.898, 3.085], [5.509, 9.365, 10.934], [6.619, 6.877, 9.234], [0.166, 7.729, 8.298], [8.76, 10.51, 1.427], [4.466, 0.854, 9.839], [4.005, 6.778, 4.254], [1.201, 5.155, 1.164], [9.133, 0.701, 6.388], [8.705, 6.49, 7.444], [3.951, 4.072, 4.894], [7.591, 3.678, 3.396], [10.647, 2.613, 7.924], [2.693, 10.122, 3.799], [1.494, 7.652, 10.806], [5.294, 9.349, 5.436], [8.223, 3.337, 6.151], [6.654, 3.816, 10.71], [6.234, 0.408, 2.277], [8.108, 9.028, 9.965], [5.744, 9.653, 8.218], [6.451, 4.752, 8.182], [5.554, 8.418, 3.132], [3.654, 1.17, 1.431], [3.73, 5.359, 2.105], [7.132, 0.405, 10.223], [10.11, 6.776, 10.716], [5.468, 3.212, 1.954], [7.514, 2.427, 8.478], [10.637, 9.784, 10.337], [5.365, 2.38, 6.717], [7.437, 7.232, 5.196], [10.959, 7.058, 5.658], [10.827, 9.846, 4.561], [0.572, 0.828, 2.928], [8.08, 2.314, 1.033], [1.818, 1.375, 9.062], [7.87, 9.82, 4.048], [3.374, 10.511, 7.629], [2.237, 3.108, 2.776], [9.374, 5.066, 4.351], [6.295, 5.0, 5.823], [8.278, 5.096, 1.318], [7.801, 7.848, 1.23], [4.108, 5.174, 9.547], [10.519, 3.229, 2.29], [5.246, 7.1, 6.858], [9.357, 9.156, 6.797], [1.225, 1.851, 0.333], [5.62, 6.528, 0.502], [2.578, 10.123, 0.0], [3.386, 8.052, 2.011], [10.124, 7.055, 2.782], [1.315, 5.573, 3.931], [3.011, 8.484, 5.891], [0.802, 9.181, 2.006], [8.759, 1.322, 3.603], [4.547, 1.417, 4.168], [3.384, 7.838, 8.611], [10.573, 2.758, 5.097]], "Ti": [[4.315, 5.697, 5.663], [2.923, 0.825, 10.83], [8.927, 10.451, 10.68], [7.792, 2.123, 10.222], [0.08, 2.181, 9.625], [4.857, 6.752, 2.272], [6.858, 6.407, 7.298], [4.195, 8.912, 7.284], [5.802, 5.327, 10.012], [0.474, 5.358, 10.602], [3.798, 8.745, 4.321], [9.412, 3.008, 3.698], [6.717, 8.063, 10.738], [7.423, 5.355, 4.36], [9.08, 6.668, 1.358]]}}, "structure_relaxed_by_dft": {"cubic_cell_side_angstrom": 10.985, "positions_angstrom": {"Ge": [[2.968, 6.115, 8.536], [9.605, 2.366, 6.504], [10.695, 6.177, 4.171], [9.955, 7.518, 7.004], [5.616, 10.585, 9.606], [0.062, 8.139, 9.935], [7.847, 0.052, 2.811], [10.218, 10.418, 6.093], [7.129, 3.68, 1.569], [6.661, 8.635, 4.519], [2.202, 8.735, 0.997], [2.196, 4.824, 2.601], [2.128, 0.679, 7.399], [4.966, 1.596, 2.473], [4.035, 2.447, 5.454], [1.013, 10.222, 3.38], [0.941, 2.234, 2.014], [6.692, 3.317, 7.12]], "O": [[1.46, 5.45, 9.159], [10.549, 3.758, 10.295], [3.008, 5.497, 6.908], [0.61, 10.874, 7.07], [9.54, 1.217, 10.001], [2.546, 1.885, 6.196], [6.359, 5.88, 3.084], [5.484, 9.361, 10.899], [6.586, 6.867, 9.203], [0.185, 7.716, 8.268], [8.76, 10.457, 1.416], [4.466, 0.901, 9.779], [4.008, 6.772, 4.213], [1.204, 5.1, 1.16], [9.058, 0.709, 6.379], [8.68, 6.434, 7.451], [3.905, 4.075, 4.842], [7.558, 3.647, 3.389], [10.597, 2.642, 7.898], [2.69, 10.118, 3.824], [1.525, 7.609, 10.786], [5.289, 9.325, 5.452], [8.171, 3.363, 6.119], [6.664, 3.816, 10.664], [6.219, 0.376, 2.265], [8.095, 8.99, 9.917], [5.743, 9.614, 8.189], [6.423, 4.748, 8.166], [5.571, 8.394, 3.141], [3.63, 1.142, 1.428], [3.739, 5.362, 2.074], [7.126, 0.415, 10.192], [10.079, 6.762, 10.699], [5.448, 3.187, 1.922], [7.475, 2.41, 8.425], [10.647, 9.76, 10.311], [5.281, 2.388, 6.714], [7.414, 7.183, 5.221], [10.942, 7.013, 5.666], [10.787, 9.804, 4.56], [0.563, 0.834, 2.925], [8.076, 2.298, 1.019], [1.819, 1.388, 9.019], [7.883, 9.778, 4.056], [3.352, 10.478, 7.592], [2.267, 3.086, 2.779], [9.348, 5.05, 4.323], [6.233, 4.964, 5.818], [8.271, 5.092, 1.333], [7.75, 7.849, 1.246], [4.073, 5.144, 9.538], [10.502, 3.232, 2.273], [5.207, 7.062, 6.834], [9.284, 9.109, 6.778], [1.237, 1.86, 0.315], [5.616, 6.515, 0.495], [2.584, 10.092, 10.931], [3.429, 8.08, 2.013], [10.098, 7.074, 2.79], [1.335, 5.584, 3.914], [3.012, 8.424, 5.865], [0.823, 9.155, 2.0], [8.747, 1.306, 3.587], [4.555, 1.405, 4.161], [3.367, 7.807, 8.593], [10.541, 2.745, 5.08]], "Ti": [[4.272, 5.695, 5.636], [2.923, 0.834, 10.772], [8.926, 10.405, 10.635], [7.805, 2.129, 10.171], [0.087, 2.168, 9.583], [4.873, 6.747, 2.268], [6.828, 6.395, 7.28], [4.183, 8.877, 7.265], [5.778, 5.307, 9.983], [0.425, 5.303, 10.586], [3.808, 8.734, 4.299], [9.396, 2.994, 3.674], [6.686, 8.054, 10.699], [7.397, 5.296, 4.365], [9.043, 6.682, 1.372]]}}, "run_times": ["melt and quench on the learned potential PET-MAD-S 1.6 (with VASP's single points, to correct its pressure), 6 runs (99 to 102 atoms): 5,640 to 11,117 s each on 4 vCPUs (AMD EPYC, Intel Xeon).", "r²SCAN+rVV10 relaxation in VASP, 6 runs (99 to 102 atoms): 729 to 2,348 s each on 16 vCPUs (AMD EPYC, Intel Xeon).", "r²SCAN response to a field in VASP, 4 runs (99 to 102 atoms): 1,176 to 3,836 s each on 16 vCPUs (AMD EPYC, Intel Xeon).", "r²SCAN+rVV10 force constants in VASP, 4 runs (99 to 102 atoms): 1,493 to 1,600 s each on 16 vCPUs (AMD EPYC, Intel Xeon).", "r²SCAN+rVV10 elastic constants in VASP, 6 runs (99 to 102 atoms): 2,243 to 5,336 s each on 16 vCPUs (AMD EPYC, Intel Xeon).", "HSE06 levels in VASP, 4 runs (99 to 102 atoms): 237 to 423 s each on 16 vCPUs (AMD EPYC, Intel Xeon).", "r²SCAN optical spectrum in VASP, 4 runs (99 to 102 atoms): 670 to 1,785 s each on 16 vCPUs (AMD EPYC, Intel Xeon)."]}